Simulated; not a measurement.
{"formula": "UNiB4", "space_group": "I4/mmm", "property": "orbital make-up of the electronic states", "method": {"name": "r²SCAN, with Löwdin's projections of the states", "program": "our DFT code", "known_error": "In our tests on 61 crystals, our DFT code and VASP agreed within 0.05 eV on a centre and 1 point on a share nine times in ten, but another choice of orbitals often changes a share by 10 to 60% of itself, and typically moves a centre by 0.1 eV, or by 0.3 for an early metal's d and 0.7 for a metal's p."}, "notes": ["Our DFT code projects the states on free atoms' orbitals, made orthogonal by Löwdin's method, and our own script averages over energy, so counts and shares are approximate.", "A shell's centre is the mean energy of the middle 80% of its filled states, over all its element's atoms, and its marks are the means around their 10% and 90% points. Its count includes its share of the bonds, so a formally empty shell has one too.", "Energies are from the Fermi level, and states are counted down to −12 eV, or −17 for U 6d and B 2p. A shell may have gaps between its marks, so its centre is a mean and needn't be a level. Weight in a distant band can pull a mark far out, and the centre too.", "In reality the 5f states of U are much changed by spin–orbit coupling and by correlation, which are left out, so their figures are only a rough guide.", "Densities of states are of both spins, and are converged to about 5%, except beside narrow peaks and in dips. Those at the Fermi level are averaged over about 0.1 eV, so beside a steep edge they take in its tail.", "The rest of the states lies in shells that aren't named, such as most elements' outer s, or in no orbital, as between the atoms. Most metals' empty p shells aren't projected on, so their neighbours' counts and shares take in part of that weight.", "The d shell of U is wide enough to take in part of the neighbours' states, so its weight in the filled states and at the Fermi level can be too high.", "The remaining notes are on the crystal's structure and ground state.", "A partly filled 5f shell has several states in r²SCAN, and a calculation can end in one that is up to 0.1 eV per atom above the lowest, with another gap and another ranking of the magnetic orders. In our tests, r²SCAN's volumes for metals with moments on uranium ran from 4% too small to 7% too large.", "DFT can miss strong correlation in the 5f bands of uranium, so the real states at the Fermi level may be quite different.", "r²SCAN can give a metal moments that are too large, or that the real one lacks, and can choose the wrong order."], "caution": "The crystal's structure or ground state is in some doubt; see the notes after the results.", "structure": {"cell": {"a": 7.499, "c": 8.511}, "sites": [["U", "4d", 0, 0.5, 0.25], ["U", "4e", 0, 0, 0.3021], ["Ni", "8i", 0.2254, 0, 0], ["B", "16l", 0.2244, 0.3887, 0], ["B", "16m", 0.2307, 0.2307, 0.1539]], "relaxed_in": "r²SCAN", "starting_structure": "a calculated one from the Materials Project"}, "values": {"filled_shells": {"U 6d": {"electrons_per_atom": 2.6, "centre_eV": -4.2, "lower_mark_eV": -9.9, "upper_mark_eV": -0.7}, "U 5f": {"electrons_per_atom": 2.8, "centre_eV": -0.88, "lower_mark_eV": -3.5, "upper_mark_eV": -0.1}, "Ni 3d": {"electrons_per_atom": 8.6, "centre_eV": -2.65, "lower_mark_eV": -4.5, "upper_mark_eV": -1.0}, "B 2p": {"electrons_per_atom": 2.4, "centre_eV": -4.86, "lower_mark_eV": -10.2, "upper_mark_eV": -1.6}}, "states_at_the_fermi_level_per_eV_per_atom": 0.49, "mean_states_per_eV_per_atom_in_ranges_from_the_fermi_level": {"−1.5 to 0 eV": 0.55, "−0.3 to 0 eV": 0.71, "0 to 0.3 eV": 0.47, "0 to 1.5 eV": 0.72}, "shares_at_the_fermi_level_percent": {"U 5f": 60, "Ni 3d": 18, "B 2p": 13, "U 6d": 7, "the rest": 2}, "states_at_the_fermi_level_per_eV_per_atom_of_its_element": {"U 6d": 0.22, "U 5f": 1.77, "Ni 3d": 0.52, "B 2p": 0.095}}, "ground_state": {"method": "r²SCAN", "program": "our DFT code", "energy_above_hull_meV_per_atom": 0, "magnetic_order": "antiferromagnetic"}, "notes_on_the_results": {"notes": ["Within 1.5 eV of the Fermi level the density of states, per eV and atom and averaged over about 0.1 eV, is highest (1.09) at the upper end of that range. Within 1.5 eV of the Fermi level it is lowest (0.30) at −0.95 eV.", "The remaining notes are on the crystal's structure and ground state.", "Learned potentials relaxed some other structures of this formula and put them higher, and DFT didn't calculate them, so one may still be lower.", "The ground state's moments on uranium are the spins alone, without the orbital moments that spin–orbit coupling brings. The real moments on uranium, and their order, may be quite different, and in many such metals they vanish.", "In its magnetic order, a distortion shifts atoms by up to 0.01 Å, which is averaged out in the structure that is given."]}, "run_times": {"this_property": ["Our DFT code, r²SCAN single point with density of states (48 atoms, 100 k-points, 648-point k-mesh for the density of states, spin-polarised): 5.5 min on 16 vCPUs (AMD EPYC)."]}}